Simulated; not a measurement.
{"formula": "MnRh2Ir8", "space_group": "C2/m", "property": "Mössbauer parameters", "of": {"nucleus": "193Ir"}, "method": {"name": "r²SCAN", "program": "dft", "known_error": "These runs use the DFT code's usual PAW data, as the ground state did."}, "notes": ["The hyperfine field rests on the calculated magnetic order, leaves out its orbital and dipolar parts, which can be as large, and isn't given as a value. It has hardly been tested at this nucleus, and may be several times off.", "Spin–orbit coupling is left out, which can move the gradients at and beside Ir. In our tests it moved some heavy elements' by next to nothing, and Bi's in Bi₂Se₃ by over half.", "The gradients are those of the magnetic state, whose order, uneven filling of the orbitals or slight distortion can give a site a gradient or an asymmetry that the structure's symmetry forbids.", "Where the asymmetry is near 1, the signs and Vzz's axis say little.", "The line was fitted to shifts from −2.26 to +0.26 mm/s, so one outside that range may be further off.", "The remaining notes are on the crystal's structure and ground state.", "r²SCAN can give a metal moments that are too large, or that the real one lacks, and can choose the wrong order."], "caution": "Some of these results are doubtful; see the notes after them.", "values": {"sites": {"Ir1": {"isomer_shift_mm_per_s": 0.33, "quadrupole_splitting_mm_per_s": 0.2, "Vzz_1e21_V_per_m2": 1.26, "asymmetry": 0.2, "Vzz_axis": "at 16° to its shortest bond (to Ir)", "contact_hyperfine_field_T": null}, "Ir2": {"isomer_shift_mm_per_s": 0.31, "quadrupole_splitting_mm_per_s": 0.55, "Vzz_1e21_V_per_m2": 3.46, "asymmetry": 0.47, "Vzz_axis": "along its bonds to Ir and Rh", "contact_hyperfine_field_T": null}, "Ir3": {"isomer_shift_mm_per_s": 0.34, "quadrupole_splitting_mm_per_s": 0.64, "Vzz_1e21_V_per_m2": 3.71, "asymmetry": 0.87, "Vzz_axis": "at 36° to its shortest bond (to Ir)", "contact_hyperfine_field_T": null}, "Ir4": {"isomer_shift_mm_per_s": 0.31, "quadrupole_splitting_mm_per_s": -0.58, "Vzz_1e21_V_per_m2": -3.7, "asymmetry": 0.35, "Vzz_axis": "at 50° to its shortest bond (to Ir)", "contact_hyperfine_field_T": null}}, "mean_isomer_shift_mm_per_s": 0.32}, "structure": {"cell": {"a": 13.796, "b": 3.824, "c": 6.058, "beta": 105.28}, "sites": [["Mn", "2a", 0, 0, 0], ["Rh", "4i", 0.2725, 0, 0.3616], ["Ir", "4i", 0.0905, 0, 0.4553], ["Ir", "4i", 0.1815, 0, 0.9078], ["Ir", "4i", 0.3646, 0, 0.8191], ["Ir", "4i", 0.4553, 0, 0.2716]], "relaxed_in": "r²SCAN", "starting_structure": "a calculated one from the Alexandria database"}, "ground_state": {"method": "r²SCAN", "program": "dft", "energy_above_hull_meV_per_atom": 19, "magnetic_order": "ferromagnetic", "kind_of_order_is_decided_in_this_method": false}, "notes_on_the_results": {"notes": ["The parameters are for atoms at rest. Velocities are for the γ ray of 73 keV. The splitting has the sign of eQVzz, for the ground level's tabulated quadrupole moment Q of +751 mb (Stone, IAEA, INDC(NDS)-0833, 2021). A site's number counts its element's sites in the structure's order.", "At Ir1, a coarser mesh of k-points changes the quadrupole splitting by 0.01 mm/s.", "At Ir1 the calculation gives a contact hyperfine field of −11.1 T, counted as positive along the crystal's net spin moment.", "At Ir2 the calculation gives a contact hyperfine field of −17.3 T, counted as positive along the crystal's net spin moment.", "At Ir3 the calculation gives a contact hyperfine field of −22.9 T, counted as positive along the crystal's net spin moment.", "At Ir4 the calculation gives a contact hyperfine field of −24.5 T, counted as positive along the crystal's net spin moment.", "By Löwdin's projections in the DFT code, Ir2's d orbitals hold 7.88 electrons, and dxy + dx²−y² − (dxz + dyz)/2 − dz² is +0.05, with z along the axis of Vzz; Ir3's d orbitals hold 7.88 electrons, and dxy + dx²−y² − (dxz + dyz)/2 − dz² is −0.01, with z along the axis of Vzz; Ir4's d orbitals hold 7.89 electrons, and dxy + dx²−y² − (dxz + dyz)/2 − dz² is +0.04, with z along the axis of Vzz. These counts move charge from anions to cations, so they compare only between sites with like neighbours, and to about 0.03 electron. A positive imbalance makes Vzz more positive, but uneven p orbitals, which aren't counted, often outweigh it.", "The isomer shift is against Ir metal, from the density at the nucleus by a straight line that is fitted to the measured shifts of 7 sites. So few sites make the known error itself unsure, and five of them are complex ions, which we calculated in salts of our own choice.", "The remaining notes are on the crystal's structure and ground state.", "The magnetic order is undecided, since the lowest states are too close to rank with confidence."]}, "run_times": {"this_property": ["r²SCAN single point with electric field gradients (11 atoms, 1,344 k-points, spin-polarised): 50 s on 16 vCPUs (AMD EPYC).", "r²SCAN single point with electric field gradients on a coarser k-mesh as a check (11 atoms, 600 k-points, spin-polarised): 78 s on 16 vCPUs (Intel Xeon).", "r²SCAN single point (11 atoms, 588 k-points, spin-polarised): 76 s on 16 vCPUs (AMD EPYC).", "Together these used 54 vCPU-minutes."]}}